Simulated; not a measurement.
{"formula": "SrHfO3", "space_group": "I4/mcm", "property": "spin–orbit splittings at the band edges", "method": {"name": "r²SCAN with spin–orbit coupling", "program": "dft", "known_error": "In our tests on 11 semiconductors with no atom heavier than tellurium, r²SCAN's split-off energies were typically 5% under the measured ones (in Carrier and Wei, arXiv:cond-mat/0403409), while its gaps are usually too narrow, and its spin splittings have had only one test against measurement (Sakano et al., arXiv:1205.3005)."}, "notes": ["The bands, and so the gap, were made self-consistent with spin–orbit coupling, with no atom moved.", "The crystal has an inversion, which with time reversal keeps every level twofold, so no band's spins are split.", "Coordinates of k are in the reciprocal axes of the conventional cell.", "The remaining notes are on the crystal's structure and ground state.", "A real form can lie above another if it is made at high pressure or temperature. DFT can also misrank two forms, as r²SCAN puts rutile above anatase, and hcp Co above bcc.", "The gap in r²SCAN is typically 20 to 30% too narrow, by our tests.", "With spin–orbit coupling a gap in r²SCAN is usually too narrow, so it needn't be nearer the real one than the gap without."], "caution": "The crystal's structure or ground state is in some doubt; see the notes after the results.", "values": {"r²SCAN_gap_without_the_coupling_eV": 4.7, "r²SCAN_gap_with_the_coupling_eV": 4.58, "valence_top_at": "near k = (0, 0, 0.17)", "conduction_bottom_at": "Γ", "valence_spin_splitting_meV": 0, "valence_spin_splitting_coefficient_α_eV_Å": 0, "conduction_spin_splitting_meV": 0, "conduction_spin_splitting_coefficient_α_eV_Å": 0}, "measured": ["Measured on SrHfO3 (cubic perovskite, Pm-3m): band gap 6.1 eV."], "structure": {"cell": {"a": 5.743, "c": 8.294}, "sites": [["Sr", "4b", 0, 0.5, 0.25], ["Hf", "4c", 0, 0, 0], ["O", "4a", 0, 0, 0.25], ["O", "8h", 0.1959, 0.6959, 0]], "relaxed_in": "r²SCAN", "starting_structure": "a calculated one from the Materials Project"}, "ground_state": {"method": "r²SCAN", "program": "dft", "energy_above_hull_meV_per_atom": 7, "magnetic_order": "none"}, "notes_on_the_results": {"notes": ["Without the coupling, neither edge is a threefold level that lies clear of the other bands, so no split-off energy is given.", "The remaining notes are on the crystal's structure and ground state.", "The crystal lies 7 meV per atom above another structure of this formula, one from the Materials Project in space group Pnma."]}, "run_times": {"this_property": ["r²SCAN+SOC single point with band energies (10 atoms, 75 k-points, with a search for the band edges): 48 s on 16 vCPUs (AMD EPYC)."]}}